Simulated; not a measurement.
{"formula": "BaMn2As2", "space_group": "I4/mmm", "property": "relaxed structure and ground state", "method": {"name": "rVV10", "program": "VASP 6.6.1", "in_general": "The crystal is relaxed with density functional theory in VASP, a plane-wave PAW code, using rVV10, a nonlocal van der Waals functional, with spin. DFT starts from a learned potential's guess (PET-MAD or PET-OMat) where that lies near the starting structure, and from the starting structure too where the guess goes far. A few collinear magnetic orders are tried wherever a moment survives, and the relaxation keeps the starting symmetry unless such an order lowers it. All this is at 0 K, for perfectly ordered crystals, without zero-point energy, spin–orbit coupling or a Hubbard U. VASP gives the energies, forces and stresses, and our own optimiser moves the atoms and the cell, with the stress corrected for the finite cutoff.", "caveats": ["This functional's exchange is a GGA's, which makes a magnetic insulator's gap far too narrow, or closes it. In our test rev-vdW-DF2 gave NiCl₂ 1.0 eV, where HSE06 gave 4.2."]}, "notes": ["This functional's exchange is a GGA's, which makes a magnetic insulator's gap far too narrow, or closes it. In our test rev-vdW-DF2 gave NiCl₂ 1.0 eV, where HSE06 gave 4.2."], "values": {"volume_Å3_per_atom": 22.53, "density_g_per_cm3": 5.85, "formation_energy_eV_per_atom": -0.612, "band_gap_eV": 0.05, "least_direct_gap_eV": 0.19, "magnetic_order": "antiferromagnetic", "net_spin_moment_μB_per_formula_unit": 0.0, "largest_atomic_spin_moment_μB": 3.29}, "structure": {"cell": {"a": 4.095, "c": 13.431}, "sites": [["Ba", "2a", 0, 0, 0], ["Mn", "4d", 0, 0.5, 0.25], ["As", "4e", 0, 0, 0.3584]], "relaxed_in": "rVV10", "starting_structure": "a calculated one from the Materials Project", "before_relaxation": {"space_group": "I4/mmm", "cell": {"a": 4.264, "c": 13.381}, "sites": [["Ba", "2a", 0, 0, 0], ["Mn", "4d", 0, 0.5, 0.25], ["As", "4e", 0, 0, 0.3619]]}}, "notes_on_the_results": {"notes": ["Relaxed BaMn₂As₂: space group I4/mmm, 5 atoms in the primitive cell, 22.53 Å³ per atom, 5.85 g/cm³", "Neighbours: Ba has 8 As at 3.46 Å [BaAs₈ cube]. Mn has 4 As at 2.51 Å and 4 Mn at 2.90 Å [MnAs₄ tetrahedron]. As has 4 Mn at 2.51 Å and 4 Ba at 3.46 Å. The shortest Ba–Mn distance is 3.93 Å.", "DFT ends in this structure both from the starting structure and from a learned potential's guess.", "Formation energy: −0.612 eV per atom, from bcc Ba (space group Im-3m), antiferromagnetic γ-Mn (space group I4/mmm, not its usual form) and grey As (space group R-3m).", "Magnetism: antiferromagnetic, with no net moment. Spins are opposed in all of the Mn–Mn pairs at 2.90 Å and in none at 4.10 Å. The spins form alternating (101) layers, 2.0 Å apart. The moments within atomic spheres, whose radii are about 0.4 of each atom's shortest bond and so grow with it, are Mn ±3.29 μB.", "This is the lowest state found from 22 collinear starts. On one structure close to the final one, rougher runs with fewer k-points give the states these energies in meV per Mn, by the share of Mn–Mn pairs that are opposed: this order (all at 2.90 Å and all at 6.72 Å), −313; all at 2.90 Å and none at 6.72 Å, −285; half at 2.90 Å and none at 6.72 Å, −140; half at 2.90 Å and half at 6.72 Å, −130; parallel (2.2 μB on Mn), 0. With each relaxed and with the full k-points, this state lies 201 meV per Mn below parallel spins. The list leaves out further states, from +8.7 up.", "Band gap (rVV10): 0.05 eV, indirect, from Γ to a point near k = (0, 0, 0.5). At their nearest, the two edges' k-points lie 0.23 Å⁻¹ apart. The least direct gap is 0.19 eV, at a point near k = (0, 0, 0.6). Here k is in the reciprocal axes of the conventional cell."]}, "run_times": {"this_calculation": ["VASP, rVV10 single point, 31 runs: from 35 s (5 atoms, 243 k-points, light settings) to 4.5 min (10 atoms, 128 k-points, spin-polarised, light settings) on 16 vCPUs, summing to 59 min.", "VASP, rVV10 single point, 3 runs (20 atoms, spin-polarised): from 3.9 min (64 k-points, light settings) to 8.0 min (98 k-points) on 32 vCPUs (AMD EPYC), summing to 17 min.", "The learned potential PET-OMat, finite-difference Hessian to precondition DFT's relaxation, 7 runs: from 7 s to 13 s (both of those: 5 atoms) on 4 vCPUs (Intel Xeon), summing to 79 s.", "VASP, rVV10 relaxation, 6 runs (5 atoms, spin-polarised): from 95 s (72 k-points, 3 steps) to 6.7 min (75 k-points, 8 steps) on 16 vCPUs, summing to 27 min.", "VASP, rVV10 relaxation (20 atoms, 64 k-points, spin-polarised, 5 steps): 22 min on 32 vCPUs (Intel Xeon).", "VASP, rVV10 single point with band energies (5 atoms, 392 k-points, bands at 122 k-points, spin-polarised): 2.3 min on 16 vCPUs (Intel Xeon).", "Together these used 45 vCPU-hours."]}}